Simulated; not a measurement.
{"material": "amorphous Ge₃₉Se₄₀Te₂₁", "nominal_atomic_percent": {"Ge": 39.0, "Se": 40.0, "Te": 21.0}, "how_its_cells_were_made": "A learned potential (a NEP) cooled 6 melts of about 100 atoms (starting temperature 1200 K) at 0.7 K/ps, under 0.3 GPa, and another, PET-MAD, annealed them. VASP, in r²SCAN+rVV10 without spin, then relaxed each glass's atoms and volume at 0 K. The melts were cooled under a load, which was chosen to bring six trial glasses near their measured densities. So fast a quench leaves more disorder than a real glass has, and the composition may really crystallise or unmix.", "cell": "Number 2 of 6. One cell's values scatter about the glass's.", "atoms_in_the_cell": {"Ge": 39, "Se": 40, "Te": 21}, "structure": {"method": "A learned potential's quench, last relaxed in r²SCAN+rVV10 by our DFT code.", "cubic_cell_side_angstrom": 14.428, "positions_angstrom": {"Ge": [[4.99, 4.47, 12.57], [4.76, 10.32, 4.37], [1.92, 0.34, 2.77], [5.04, 10.77, 13.45], [11.26, 9.07, 2.41], [8.35, 2.42, 10.87], [12.7, 6.25, 0.82], [8.97, 13.67, 0.23], [3.81, 4.17, 8.68], [11.52, 6.48, 7.49], [12.3, 13.47, 11.59], [2.72, 12.78, 6.22], [9.2, 8.7, 9.3], [5.67, 13.18, 11.14], [5.25, 2.22, 8.91], [7.52, 3.23, 0.38], [11.63, 2.98, 6.97], [1.88, 9.31, 6.23], [8.79, 14.34, 10.24], [6.68, 5.55, 2.94], [0.34, 11.98, 8.65], [5.93, 8.79, 10.82], [2.09, 0.75, 9.35], [10.25, 12.39, 2.99], [4.56, 6.67, 5.63], [10.94, 5.69, 9.72], [13.86, 7.7, 9.89], [13.87, 2.16, 4.26], [5.6, 7.53, 0.04], [5.23, 13.98, 4.58], [0.92, 0.51, 13.02], [12.97, 5.91, 4.07], [6.41, 14.05, 0.96], [12.64, 9.88, 9.78], [0.22, 8.76, 2.11], [13.55, 2.33, 1.16], [0.29, 4.1, 12.42], [8.18, 0.82, 6.78], [12.74, 13.75, 0.88]], "Se": [[2.33, 13.92, 11.35], [3.14, 4.97, 6.53], [14.15, 14.27, 3.99], [0.68, 13.14, 0.07], [4.34, 10.74, 11.15], [4.17, 0.16, 8.3], [1.19, 2.86, 2.79], [4.87, 13.17, 13.61], [10.6, 4.9, 5.97], [13.33, 1.15, 11.92], [13.97, 2.99, 6.49], [4.46, 8.83, 6.66], [11.0, 6.34, 2.48], [12.47, 11.72, 2.44], [11.32, 12.5, 13.47], [7.2, 9.85, 9.0], [7.36, 5.01, 13.27], [10.53, 9.96, 10.84], [12.1, 3.14, 3.07], [3.23, 0.76, 4.95], [5.28, 12.16, 6.14], [7.76, 13.44, 8.23], [9.99, 0.19, 2.31], [2.34, 10.76, 8.31], [12.6, 4.21, 14.02], [4.95, 12.85, 2.53], [7.27, 7.59, 1.9], [8.75, 6.5, 10.14], [2.22, 11.05, 4.38], [8.32, 3.87, 2.53], [0.29, 14.27, 8.04], [11.08, 13.79, 9.61], [9.55, 11.76, 5.17], [6.8, 5.95, 5.32], [7.19, 0.85, 4.61], [1.81, 2.57, 13.77], [8.02, 12.65, 11.74], [12.89, 10.95, 7.64], [0.3, 6.17, 2.03], [12.49, 6.4, 11.36]], "Te": [[13.16, 8.76, 4.41], [12.72, 8.71, 14.41], [3.34, 7.14, 3.41], [7.28, 9.41, 13.17], [8.48, 11.03, 1.59], [3.82, 9.55, 0.87], [4.28, 4.75, 2.29], [1.57, 6.38, 13.2], [10.35, 8.7, 6.96], [14.21, 11.54, 11.2], [5.66, 1.91, 11.47], [9.31, 1.73, 13.59], [5.22, 2.05, 0.77], [8.19, 9.73, 4.12], [14.09, 6.52, 7.59], [11.24, 3.1, 9.57], [7.6, 3.05, 8.0], [1.91, 7.37, 10.66], [10.69, 0.78, 6.03], [5.07, 5.87, 10.13], [1.56, 3.29, 9.63]]}}, "density": {"method": "The volume that VASP's r²SCAN+rVV10 gave after the learned potential's quench.", "known_error": "It was about 4% under the measured density in 32 chalcogenide glasses and films.", "g_per_cm3": 4.79}, "thermal_conductivity": {"method": "Calculated by the harmonic theory of Allen and Feldman, in r²SCAN+rVV10 without spin, by our plane-wave PAW DFT code. That relaxed the cell's atoms again at its volume, to 0.003 eV/Å, and found its force constants by perturbation theory, at 300 eV and Γ. They were interpolated to 4×4×4 wavevectors, with the long-ranged forces of the Born charges. A mode's diffusivity sums its couplings to the others by the heat flux, and we gave that sum's delta function a Gaussian's standard deviation of 0.37 meV, which is four spacings of the lower half of the modes. The modes have Bose–Einstein statistics, and the structure is frozen at every temperature. Anharmonicity, the long free paths of sound waves, any electrons' heat and a film's interfaces are left out.", "known_error": "It usually reads low, and it failed its check on changes. For about 35 chalcogenide glasses and films at room temperature, it gave a median of about 0.75 of the measured value, and 0.6 to 1.15 for eight in ten. Most bulk selenides read about 0.7, as did Ge₂Sb₂Te₅, the best-measured film, while one laboratory's films and two Te-rich glasses mostly read high. It followed the changes among bulk Ge–Ga–Se glasses, but among like tellurides it did worse than assuming none. Other temperatures are unchecked, and many such glasses soften or crystallise below 600 K.", "at_300_k_w_per_m_k": 0.15, "along_x_y_and_z_at_300_k_w_per_m_k": [0.125, 0.174, 0.152], "by_temperature_w_per_m_k": {"100 K": 0.137, "150 K": 0.145, "200 K": 0.148, "250 K": 0.15, "300 K": 0.15, "400 K": 0.151, "500 K": 0.152, "600 K": 0.152}}, "dielectric_response": {"method": "Perturbation theory in r²SCAN+rVV10 by our DFT code, on one shifted k-point, with the ions' part from the harmonic modes at Γ. One soft mode can dominate that part in a cell.", "known_error": "These weren't checked against measurements, and defect levels in a quenched cell's gap can inflate them. In 99 chalcogenide cells the electronic constant was a median 6% above that of a method in VASP, and the static one 9%. In this cell, the program warned that the k-points may be too few for this response.", "electronic_dielectric_constant": 10.0, "static_dielectric_constant": 17.7, "mean_born_charges_e": {"Ge": 2.28, "Se": -1.77, "Te": -0.86}}, "run_times": ["r²SCAN+rVV10 relaxation, perturbation theory with a field and Allen–Feldman sums in our DFT code (100 atoms): 1,217 s on 16 vCPUs (AMD EPYC)."]}